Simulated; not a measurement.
{"formula": "Ag2CuBrCl3", "space_group": "R-3m", "property": "orbital make-up of the electronic states", "method": {"name": "r²SCAN+U (U = 3 eV on Cu), with Löwdin's projections of the states", "program": "our DFT code", "known_error": "In our tests on eleven compounds of Cr to Ni, VASP's U, which acts on other orbitals than our DFT code's, gave the d states 1 to 9 points more of the valence edge, in one made the lowest empty state another band's, and moved the d states' centre up by up to 0.4 eV and the anion's p down by up to 0.6 in the five where those were compared, while another choice of orbitals often changes a share by 10 to 60% of itself."}, "notes": ["Our DFT code projects the states on free atoms' orbitals, made orthogonal by Löwdin's method, and our own script averages over energy, so counts and shares are approximate.", "A shell's centre is the mean energy of the middle 80% of its filled states, over all its element's atoms, and its marks are the means around their 10% and 90% points. Its count includes its share of the bonds, so a formally empty shell has one too.", "Energies are from the Fermi level, and states are counted down to −12 eV, or −17 for Br 4p and Cl 3p. A shell may have gaps between its marks, so its centre is a mean and needn't be a level. Weight in a distant band can pull a mark far out, and the centre too.", "The U lowers the filled states of the shell that it acts on and raises the empty ones, so these figures depend on its size.", "Densities of states are of both spins, and are converged to about 5%, except beside narrow peaks and in dips. Those at the Fermi level are averaged over about 0.1 eV, so beside a steep edge they take in its tail.", "The rest of the states lies in shells that aren't named, such as most elements' outer s, or in no orbital, as between the atoms. Most metals' empty p shells aren't projected on, so their neighbours' counts and shares take in part of that weight.", "These states are calculated without spin–orbit coupling, which would split Br 4p.", "The remaining notes are on the crystal's structure and ground state.", "r²SCAN+U can choose the wrong magnetic order, or give one to a crystal that really has none."], "caution": "The crystal's structure or ground state is in some doubt; see the notes after the results.", "values": {"filled_shells": {"Ag 4d": {"electrons_per_atom": 9.8, "centre_eV": -2.44, "lower_mark_eV": -4.0, "upper_mark_eV": -0.8}, "Cu 3d": {"electrons_per_atom": 9.7, "centre_eV": -2.09, "lower_mark_eV": -4.0, "upper_mark_eV": -0.7}, "Br 4p": {"electrons_per_atom": 5.4, "centre_eV": -2.74, "lower_mark_eV": -4.5, "upper_mark_eV": -0.4}, "Cl 3p": {"electrons_per_atom": 5.6, "centre_eV": -3.0, "lower_mark_eV": -4.7, "upper_mark_eV": -0.5}}, "states_at_the_fermi_level_per_eV_per_atom": 0.67, "mean_states_per_eV_per_atom_in_ranges_from_the_fermi_level": {"−1.5 to 0 eV": 1.16, "−0.3 to 0 eV": 1.12, "0 to 0.3 eV": 0.47, "0 to 1.5 eV": 0.096}, "shares_at_the_fermi_level_percent": {"Cl 3p": 34, "Ag 4d": 26, "Cu 3d": 19, "Br 4p": 19, "the rest": 1}, "states_at_the_fermi_level_per_eV_per_atom_of_its_element": {"Ag 4d": 0.62, "Cu 3d": 0.91, "Br 4p": 0.89, "Cl 3p": 0.54}}, "structure": {"cell": {"a": 7.667, "c": 18.823}, "sites": [["Ag", "3a", 0, 0, 0], ["Ag", "9d", 0.5, 0, 0.5], ["Cu", "6c", 0, 0, 0.385], ["Br", "6c", 0, 0, 0.2541], ["Cl", "18h", 0.1658, 0.8342, 0.5828]], "relaxed_in": "r²SCAN+U (U = 3 eV on Cu)", "starting_structure": "a calculated one from the Alexandria database"}, "ground_state": {"method": "r²SCAN+U", "program": "our DFT code", "energy_above_hull_meV_per_atom": 50, "magnetic_order": "ferromagnetic"}, "notes_on_the_results": {"notes": ["Within 1.5 eV of the Fermi level the density of states, per eV and atom and averaged over about 0.1 eV, is highest (1.42) at −0.50 eV. Within 1.5 eV of the Fermi level it is lowest (0.000) at the upper end of that range.", "The remaining notes are on the crystal's structure and ground state.", "The electrons with a U may settle in several states, and this is the lowest that a search found in this cell.", "The crystal comes out as a metal with its U, which suits insulators: a U favours moments, and an order of charges or orbitals that would open a gap can be missed."]}, "run_times": {"this_property": ["Our DFT code, r²SCAN+U single point with density of states (14 atoms, 6×6×6 k-mesh, 11×11×11 k-mesh for the density of states, spin-polarised): 78 s on 16 vCPUs (Intel Xeon)."]}}